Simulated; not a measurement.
{"material": "amorphous Hf₅₃La₂₆Al₁₄Lu₇ oxide", "family": "amorphous high-κ oxides", "design": {"base": "Hf", "second": "Lu", "second_percent": 7, "third": "Al", "third_percent": 14, "fourth": "La", "fourth_percent": 26, "nitrogen": 0}, "nominal_atomic_percent": {"Al": 5.06, "Hf": 19.17, "La": 9.4, "Lu": 2.53, "O": 63.83}, "method": "One cell of this glass, which learned potentials quenched from the melt and DFT then relaxed. One cell's values scatter about the glass's. Springs kept the hot anions from pairing. So fast a quench leaves more disorder than a real glass has, and the composition may really crystallise or unmix. VASP then calculated the cells in r²SCAN+rVV10 at one k-point, without spin. A cell counts as relaxed if no force is over 0.15 eV/Å. A learned potential proposes how the ions follow a strain or a field, and directions in which it slides are pinned. That can leave one cell's modulus a fifth too high. The moduli are Voigt's averages, an upper bound. Neighbours are counted within 1.32 times the cation's usual distance to its three nearest anions, and their means are over the cations. The mean bond length averages each kind of bond's median. The formation energy is from the elements' crystals and molecules, whose runs had their own cutoff and k-meshes, with no correction. The electrons' responses are plain r²SCAN's. The spectrum is of independent electrons on a finer mesh, with the empty bands raised by HSE06's shift. Tauc's line is fitted where α is 30,000 to 200,000 per cm, and no gap is given where it ends well below the cells' lowest transitions. The index is at 633 nm, from ε∞ in a finite field, with that spectrum's dispersion.", "check_against_measurements": {"summary": "Against measurements on dense films and bulk glasses of oxides and oxynitrides, this method's mean error, and its root-mean-square error in a change, were: density 1% low and 5% (45 cases); Young's modulus 18% low and 21% (29 cases); index 1% high and 3% (34 cases); dielectric constant κ 3% low and 37% (76 cases); Tauc gap 13% low and 23% (31 cases, and 1 with no value). Over amorphous materials of all sorts, they were 1% high and 2% for 50 bond lengths, and 1% high and 13% for 53 coordination numbers. No formation energy or thermal conductivity was compared.", "properties": {"density": {"bar": "met", "least_change_taken_as_resolved": "12%"}, "Young's modulus": {"bar": "missed, with an error in a change of 21% (23% among films), against a bar of 11% and 64% for predicting no change", "least_change_taken_as_resolved": "26%"}, "refractive index": {"bar": "missed, with an error in a change of 4.1% among films, against a bar of 3.5% and 19% for predicting no change", "least_change_taken_as_resolved": "7%"}, "dielectric constant κ": {"bar": "missed, with an error in a change of 37% (45% among films), against a bar of 15% and 90% for predicting no change", "least_change_taken_as_resolved": "57%"}, "Tauc gap": {"bar": "missed, with an error in a change of 23%, against a bar of 9% and 39% for predicting no change", "least_change_taken_as_resolved": "26%"}, "mean bond length": {"bar": "missed, with an error in a change of 2.7% among films, against a bar of 2% and 22% for predicting no change", "least_change_taken_as_resolved": "4%"}, "mean coordination number": {"bar": "missed, with an error in a change of 13% (15% among films), against a bar of 10% and 69% for predicting no change", "least_change_taken_as_resolved": "17%"}}}, "atoms_in_the_cell": {"Al": 5, "Hf": 19, "La": 10, "Lu": 3, "O": 65}, "density_g_per_cm3": 7.761, "youngs_modulus_gpa": 131.4, "mean_coordination": 6.162, "mean_bond_length_angstrom": 2.211, "formation_energy_ev_per_atom": -3.72, "static_dielectric_constant": 16.16, "refractive_index": 2.01, "tauc_gap_ev": 5.681, "bulk_modulus_gpa": 113.72, "shear_modulus_gpa": 50.252, "electronic_dielectric_constant": 3.931, "hse06_gap_between_levels_at_gamma_ev": 5.641, "failures": [], "structure_from_the_learned_potential": {"cubic_cell_side_angstrom": 11.185, "positions_angstrom": {"Al": [[4.67, 9.901, 5.364], [0.434, 9.2, 0.042], [3.235, 5.664, 2.187], [9.445, 1.142, 3.483], [0.489, 3.796, 9.767]], "Hf": [[4.507, 7.076, 4.481], [6.976, 0.151, 8.8], [8.802, 0.936, 0.138], [1.088, 6.626, 9.143], [0.156, 5.806, 0.961], [3.555, 1.156, 7.698], [7.344, 5.427, 5.52], [9.48, 6.479, 7.611], [2.794, 9.214, 2.296], [10.091, 4.311, 4.184], [8.772, 2.517, 7.738], [10.173, 9.774, 2.807], [3.979, 1.382, 2.802], [0.511, 3.4, 6.786], [0.325, 0.767, 9.324], [5.818, 6.513, 11.005], [6.539, 1.61, 5.371], [0.353, 9.226, 7.637], [5.709, 3.729, 7.991]], "La": [[0.992, 7.05, 4.805], [0.928, 2.196, 1.617], [8.141, 9.538, 5.88], [3.515, 3.784, 10.697], [6.841, 3.181, 2.245], [1.222, 0.226, 5.054], [6.45, 9.973, 2.094], [3.417, 3.853, 5.128], [3.607, 9.688, 10.069], [8.652, 8.55, 10.256]], "Lu": [[5.95, 7.442, 7.887], [8.117, 6.664, 2.395], [8.546, 4.84, 10.589]], "O": [[2.261, 0.241, 8.966], [10.154, 2.758, 2.974], [7.301, 3.437, 6.343], [5.059, 8.37, 6.164], [10.577, 4.162, 11.145], [6.488, 6.696, 4.193], [7.033, 9.44, 8.198], [6.134, 10.818, 4.922], [0.266, 6.989, 7.176], [1.461, 2.435, 10.277], [8.716, 0.192, 2.063], [10.314, 6.628, 9.468], [3.342, 2.233, 1.191], [5.749, 0.923, 1.92], [9.01, 0.887, 9.189], [1.08, 9.199, 5.782], [7.898, 1.905, 3.98], [1.986, 2.141, 6.613], [10.066, 9.305, 0.858], [0.748, 8.861, 3.043], [3.887, 3.037, 8.575], [0.796, 4.481, 5.13], [1.581, 5.171, 10.484], [10.604, 5.852, 2.988], [0.082, 0.027, 7.371], [7.019, 5.221, 0.985], [4.975, 2.267, 6.561], [3.037, 6.29, 5.55], [4.424, 9.033, 3.807], [8.861, 4.515, 8.362], [0.903, 7.48, 0.033], [3.546, 10.995, 6.144], [0.95, 4.709, 8.22], [11.099, 9.87, 9.671], [9.585, 8.635, 7.622], [2.901, 7.232, 2.944], [4.387, 9.369, 1.08], [11.184, 0.446, 2.967], [4.972, 0.209, 8.833], [4.347, 5.158, 3.45], [7.715, 0.74, 6.877], [1.876, 9.97, 0.602], [5.604, 5.401, 6.718], [4.856, 7.734, 9.685], [9.569, 10.868, 4.614], [2.391, 2.297, 3.785], [1.94, 8.379, 8.728], [4.161, 5.815, 0.725], [6.948, 7.916, 0.911], [10.766, 0.924, 0.064], [7.731, 7.067, 6.68], [5.568, 4.838, 9.692], [9.465, 5.507, 5.791], [9.993, 2.76, 5.972], [6.953, 2.384, 8.795], [1.729, 4.801, 1.925], [8.154, 2.758, 0.326], [8.63, 8.586, 3.409], [8.112, 4.742, 3.686], [7.379, 10.723, 10.759], [9.397, 6.433, 0.703], [10.765, 2.623, 8.564], [5.197, 2.518, 4.001], [7.481, 6.704, 9.55], [2.872, 10.962, 3.219]]}}, "structure_relaxed_by_dft": {"cubic_cell_side_angstrom": 11.151, "positions_angstrom": {"Al": [[4.656, 9.875, 5.334], [0.432, 9.206, 0.046], [3.205, 5.629, 2.196], [9.425, 1.153, 3.482], [0.487, 3.794, 9.733]], "Hf": [[4.503, 7.043, 4.475], [6.954, 0.138, 8.794], [8.788, 0.907, 0.144], [1.101, 6.622, 9.114], [0.132, 5.804, 0.939], [3.542, 1.158, 7.676], [7.331, 5.393, 5.511], [9.477, 6.451, 7.572], [2.775, 9.175, 2.284], [10.075, 4.296, 4.159], [8.749, 2.477, 7.697], [10.136, 9.756, 2.809], [3.964, 1.386, 2.812], [0.498, 3.4, 6.769], [0.312, 0.775, 9.29], [5.787, 6.514, 10.999], [6.518, 1.597, 5.355], [0.37, 9.216, 7.599], [5.711, 3.712, 7.973]], "La": [[0.995, 7.028, 4.776], [0.935, 2.212, 1.601], [8.115, 9.506, 5.873], [3.514, 3.787, 10.656], [6.819, 3.159, 2.231], [1.211, 0.258, 5.039], [6.419, 9.926, 2.096], [3.418, 3.841, 5.15], [3.607, 9.665, 10.031], [8.643, 8.494, 10.222]], "Lu": [[5.926, 7.405, 7.869], [8.107, 6.635, 2.418], [8.482, 4.803, 10.542]], "O": [[2.238, 0.22, 8.907], [10.112, 2.76, 2.929], [7.279, 3.404, 6.328], [5.059, 8.354, 6.138], [10.538, 4.138, 11.11], [6.484, 6.679, 4.18], [6.999, 9.394, 8.183], [6.121, 10.776, 4.876], [0.29, 6.986, 7.157], [1.467, 2.428, 10.219], [8.684, 0.198, 2.076], [10.286, 6.572, 9.439], [3.356, 2.278, 1.207], [5.718, 0.912, 1.905], [8.999, 0.866, 9.164], [1.085, 9.182, 5.737], [7.885, 1.905, 3.98], [1.992, 2.161, 6.608], [10.023, 9.329, 0.85], [0.741, 8.817, 2.991], [3.882, 3.045, 8.537], [0.804, 4.475, 5.112], [1.568, 5.161, 10.459], [10.536, 5.859, 2.968], [0.07, 0.053, 7.33], [6.977, 5.2, 1.006], [4.961, 2.265, 6.538], [3.034, 6.268, 5.558], [4.395, 8.997, 3.793], [8.797, 4.493, 8.304], [0.884, 7.482, 0.025], [3.546, 10.981, 6.11], [0.938, 4.715, 8.192], [11.056, 9.84, 9.629], [9.568, 8.604, 7.583], [2.886, 7.195, 2.957], [4.377, 9.27, 1.07], [0.003, 0.456, 2.954], [4.953, 0.212, 8.816], [4.343, 5.131, 3.445], [7.685, 0.716, 6.861], [1.879, 9.97, 0.596], [5.577, 5.377, 6.682], [4.801, 7.684, 9.657], [9.557, 10.851, 4.618], [2.376, 2.281, 3.79], [1.955, 8.381, 8.696], [4.125, 5.8, 0.733], [6.933, 7.891, 0.923], [10.752, 0.916, 0.074], [7.719, 7.028, 6.667], [5.586, 4.814, 9.678], [9.455, 5.481, 5.764], [9.963, 2.739, 5.93], [6.935, 2.349, 8.774], [1.688, 4.789, 1.934], [8.108, 2.721, 0.312], [8.607, 8.568, 3.432], [8.088, 4.702, 3.691], [7.361, 10.667, 10.735], [9.355, 6.429, 0.677], [10.715, 2.637, 8.538], [5.194, 2.516, 3.994], [7.434, 6.677, 9.54], [2.866, 10.924, 3.197]]}}, "run_times": ["melt and quench on the learned potential PET-MAD-S 1.6 (with VASP's single points, to correct its pressure), 6 runs (97 to 102 atoms): 5,706 to 13,636 s each on 4 vCPUs (AMD EPYC).", "r²SCAN+rVV10 relaxation in VASP, 6 runs (97 to 102 atoms): 1,347 to 7,516 s each on 16 vCPUs (AMD EPYC, Intel Xeon).", "r²SCAN response to a field in VASP, 4 runs (97 to 102 atoms): 2,618 to 8,633 s each on 16 vCPUs (AMD EPYC).", "r²SCAN+rVV10 force constants in VASP, 4 runs (97 to 102 atoms): 905 to 1,651 s each on 16 vCPUs (AMD EPYC, Intel Xeon).", "r²SCAN+rVV10 elastic constants in VASP, 6 runs (97 to 102 atoms): 2,325 to 12,200 s each on 16 vCPUs (AMD EPYC, Intel Xeon).", "HSE06 levels in VASP, 4 runs (97 to 102 atoms): 345 to 532 s each on 16 vCPUs (AMD EPYC, Intel Xeon).", "r²SCAN optical spectrum in VASP, 4 runs (97 to 102 atoms): 825 to 1,436 s each on 16 vCPUs (AMD EPYC, Intel Xeon)."]}